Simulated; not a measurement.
{"formula": "V2IrN", "space_group": "R3m", "property": "relaxed structure and formation energy", "method": {"name": "r²SCAN", "program": "dft", "known_error": "On compounds other than oxides and halides in our tests, it missed measured formation enthalpies by 0.06 eV per atom and volumes by 1.6% on average. Its competing phases and elements may have used any of our builds. Put on one zero, their energies agreed within 0.13 meV per atom in nine of ten, but about one magnetic run in fifty ended in another state."}, "notes": ["A learned potential took the relaxation's first steps, and DFT finished it. No distortion of lower symmetry was looked for, except any that an order of spins or orbitals brings, so the crystal may be unstable against one.", "The values with spin–orbit coupling rest on a further run, with no atom moved. All the others leave it out.", "The hull is built from a list of measured and predicted phases of these elements, in the same method. Most of those were relaxed by a learned potential and then loosely by DFT, which in a few left the potential's cell as it was.", "In our tests the cohesive energies of 22 transition metals missed by 0.4 eV per atom on average, and a compound carries its elements' errors in proportion.", "The states at the Fermi level are averaged over about 0.1 eV.", "A label such as V1 counts that element's sites, in the structure's order.", "The formation energy is relative to bcc V, fcc Ir and N₂ molecules.", "Our list of phases has no other structure of this formula, so none was compared."], "values": {"formation_energy_eV_per_atom": -0.925, "energy_above_hull_meV_per_atom": 55, "cohesive_energy_eV_per_atom": 6.24, "band_gap_eV": 0.0, "states_at_fermi_level_per_eV_per_atom": 0.73, "unenhanced_sommerfeld_coefficient_mJ_per_K2_per_mol_of_atoms": 1.71, "density_g_per_cm3": 11.45, "volume_Å3_per_atom": 11.17, "magnetic_order": "none", "formation_energy_with_spin_orbit_eV_per_atom": -0.927, "band_gap_with_spin_orbit_eV": 0.0, "states_at_fermi_level_with_spin_orbit_per_eV_per_atom": 0.74, "dimensions_of_bonding": 3, "is_polar": true, "nearest_neighbours_Å": {"V–N": 1.97, "V–Ir": 2.66}, "neighbours": {"V1": "3 N at 1.98 Å, 3 Ir at 2.66 Å and 9 V (3 at 2.78 and 6 at 2.82 Å)", "V2": "3 N at 1.97 Å, 3 Ir at 2.70 Å and 9 V (3 at 2.78 and 6 at 2.82 Å)", "Ir": "6 V (3 at 2.66 and 3 at 2.70 Å) and 6 Ir at 2.82 Å [anticuboctahedron]", "N": "6 V (3 at 1.97 and 3 at 1.98 Å) [NV₆ octahedron]"}, "lowest_mixture_of_other_formulas": [{"formula": "VIr", "space_group": "Cmmm", "share_of_atoms": 0.5, "formation_energy_eV_per_atom": -0.605, "structure_is_from": "the Materials Project"}, {"formula": "VN", "space_group": "P-6m2", "share_of_atoms": 0.5, "formation_energy_eV_per_atom": -1.355, "structure_is_from": "the Materials Project"}], "energy_above_that_mixture_meV_per_atom": 55}, "structure": {"cell": {"a": 2.815, "c": 19.535}, "sites": [["V", "3a", 0, 0, 0], ["V", "3a", 0, 0, 0.2179], ["Ir", "3a", 0, 0, 0.441], ["N", "3a", 0, 0, 0.6084]], "relaxed_in": "r²SCAN", "before_relaxation": {"source": "a calculated one from the Alexandria database", "space_group": "R3m", "cell": {"a": 2.838, "c": 19.675}, "sites": [["V", "3a", 0, 0, 0], ["V", "3a", 0, 0, 0.2183], ["Ir", "3a", 0, 0, 0.4412], ["N", "3a", 0, 0, 0.6084]]}}, "notes_on_the_results": {"notes": ["Through its 3 N, each V shares edges with 3 V, and corners with 9 V (V–N–V 90 to 180°). That count leaves out Ir.", "No lower state came from starting with parallel or opposed spins. The relaxation ended with a net 0.05 μB in its cell of 4 atoms, which counts as only a trace, so the final run had no spin."]}, "run_times": {"relaxation_and_ground_state": ["The learned potential PET-OMat, first guess at the structure, which DFT may not use (4 atoms): 11 s on 4 vCPUs (AMD EPYC).", "r²SCAN single point, 13 runs: from 5 s (4 atoms, 784 k-points, light settings) to 37 s (8 atoms, 392 k-points, spin-polarised, light settings) on 4 vCPUs (AMD EPYC), summing to 4.1 min.", "r²SCAN relaxation, 2 runs (4 atoms, 1,024 k-points, spin-polarised, 6 steps): 31 to 41 s each on 4 vCPUs (AMD EPYC).", "r²SCAN relaxation (4 atoms, 6,125 k-points, 7 steps): 22 s on 16 vCPUs (AMD EPYC).", "r²SCAN single point with band energies (4 atoms, 968 k-points, bands at 525 k-points): 18 s on 4 vCPUs (AMD EPYC).", "r²SCAN single point with density of states (4 atoms, 3,200 k-points): 20 s on 4 vCPUs (AMD EPYC).", "r²SCAN+SOC single point with density of states (4 atoms, 3,200 k-points): 19 s on 16 vCPUs (AMD EPYC).", "Together these used 35 vCPU-minutes."]}}